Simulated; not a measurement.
{"formula": "Pd4Pt3Au", "space_group": "C2/m", "property": "Mössbauer parameters", "of": {"nucleus": "197Au"}, "method": {"name": "r²SCAN", "program": "dft", "known_error": "Those of linear gold(I) were 11 to 38% too small, and those of square-planar gold(III) up to 1.9 mm/s off, most of all where the measured one is near zero. These runs use the DFT code's usual PAW data, as the ground state did."}, "notes": ["The hyperfine field rests on the calculated magnetic order, leaves out its orbital and dipolar parts, which can be as large, and isn't given as a value. It has hardly been tested at this nucleus, and may be several times off.", "Spin–orbit coupling is left out, which can move the gradients at and beside Pt and Au. In our tests it moved some heavy elements' by next to nothing, and Bi's in Bi₂Se₃ by over half.", "The gradients are those of the magnetic state, whose order, uneven filling of the orbitals or slight distortion can give a site a gradient or an asymmetry that the structure's symmetry forbids."], "caution": "The crystal's structure or ground state is in some doubt; see the notes after the results.", "values": {"sites": {"Au": {"isomer_shift_mm_per_s": null, "quadrupole_splitting_mm_per_s": -0.07, "Vzz_1e21_V_per_m2": -0.65, "asymmetry": 0.14, "Vzz_axis": "towards a neighbouring Pd", "contact_hyperfine_field_T": null}}}, "structure": {"cell": {"a": 8.855, "b": 3.924, "c": 7.9, "beta": 116.42}, "sites": [["Pd", "4i", 0.2474, 0, 0.8753], ["Pd", "4i", 0.2504, 0, 0.3738], ["Pt", "2a", 0, 0, 0], ["Pt", "4i", 0.4981, 0, 0.7571], ["Au", "2c", 0, 0, 0.5]], "relaxed_in": "r²SCAN", "starting_structure": "a calculated one from the Alexandria database"}, "ground_state": {"method": "r²SCAN", "program": "dft", "energy_above_hull_meV_per_atom": 32, "magnetic_order": "ferromagnetic", "kind_of_order_is_decided_in_this_method": false}, "notes_on_the_results": {"notes": ["The parameters are for atoms at rest. Velocities are for the γ ray of 77.3 keV. The splitting has the sign of eQVzz, for the ground level's tabulated quadrupole moment Q of +547 mb (Stone, IAEA, INDC(NDS)-0833, 2021).", "At Au the isomer shift comes out as +0.96 mm/s.", "At Au, a coarser mesh of k-points changes the quadrupole splitting by 0.01 mm/s.", "At Au the calculation gives a contact hyperfine field of −29.7 T, counted as positive along the crystal's net spin moment.", "By Löwdin's projections in the DFT code, Au's d orbitals hold 9.68 electrons, and dxy + dx²−y² − (dxz + dyz)/2 − dz² is −0.01, with z along the axis of Vzz. These counts move charge from anions to cations, so they compare only between sites with like neighbours, and to about 0.03 electron. A positive imbalance makes Vzz more positive, but uneven p orbitals, which aren't counted, often outweigh it.", "The isomer shift is against a source in Pt, from the density at the nucleus by a straight line that is fitted to the measured shifts of 12 sites. It misses those by nearly a fifth of their range, so the shift isn't given as a value.", "The remaining notes are on the crystal's structure and ground state.", "The magnetic order is undecided, since the lowest states are too close to rank with confidence. DFT often gives a metal weak moments that the real one lacks, so this one's may not be real.", "The moments vanish in a run with spin–orbit coupling, so the magnetic order that is given may exist only without it."]}, "run_times": {"this_property": ["r²SCAN single point with electric field gradients (8 atoms, 3,630 k-points, spin-polarised): 2.6 min on 16 vCPUs (Intel Xeon).", "r²SCAN single point with electric field gradients on a coarser k-mesh as a check (8 atoms, 1,512 k-points, spin-polarised): 2.0 min on 16 vCPUs (Intel Xeon).", "r²SCAN single point (8 atoms, 800 k-points, spin-polarised): 53 s on 16 vCPUs (AMD EPYC).", "Together these used 87 vCPU-minutes."]}}